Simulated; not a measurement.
{"formula": "MoI2", "space_group": "Cmce", "property": "relaxed structure and ground state", "method": {"name": "LAK", "program": "VASP 6.6.1", "in_general": "The crystal is relaxed with density functional theory in VASP, a plane-wave PAW code, using LAK, a meta-GGA functional, with spin. DFT starts from a learned potential's guess (PET-MAD or PET-OMat) where that lies near the starting structure, and from the starting structure too where the guess goes far. A few collinear magnetic orders are tried wherever a moment survives, and the relaxation keeps the starting symmetry unless such an order lowers it. All this is at 0 K, for perfectly ordered crystals, without zero-point energy, spin–orbit coupling, a Hubbard U or long-range dispersion forces. VASP gives the energies, forces and stresses, and our own optimiser moves the atoms and the cell, with the stress corrected for the finite cutoff.", "caveats": ["Spin–orbit coupling, which is left out, may narrow this gap. In our tests on 207 iodides, pooled over methods from PBE and r²SCAN to hybrids and G₀W₀, it took 0.2 eV off the gap in the median, and up to 0.5."]}, "values": {"volume_Å3_per_atom": 38.05, "density_g_per_cm3": 5.09, "formation_energy_eV_per_atom": -0.452, "band_gap_eV": 1.97, "least_direct_gap_eV": 1.97, "magnetic_order": "none"}, "structure": {"cell": {"a": 16.417, "b": 12.919, "c": 12.917}, "sites": [["Mo", "8d", 0.1153, 0, 0], ["Mo", "8f", 0, 0.0654, 0.1313], ["Mo", "8f", 0, 0.1313, 0.9347], ["I", "8d", 0.2911, 0, 0], ["I", "8f", 0, 0.154, 0.346], ["I", "16g", 0.1212, 0.0703, 0.7917], ["I", "16g", 0.1215, 0.2082, 0.0701]], "relaxed_in": "LAK", "starting_structure": "a measured one from the Crystallography Open Database", "before_relaxation": {"space_group": "Cmce", "cell": {"a": 15.803, "b": 12.562, "c": 12.562}, "sites": [["Mo", "8d", 0.1193, 0, 0], ["Mo", "8f", 0, 0.0654, 0.1356], ["Mo", "8f", 0, 0.1357, 0.9347], ["I", "8d", 0.2968, 0, 0], ["I", "8f", 0, 0.1505, 0.3492], ["I", "16g", 0.1233, 0.0736, 0.7915], ["I", "16g", 0.1237, 0.2086, 0.0733]]}}, "measured": ["Measured at an unlisted temperature: a = 15.803 Å, b = 12.562 Å and c = 12.562 Å (Zhurnal Neorganicheskoi Khimii 26, 1964, 1981; COD 1529547). The relaxed volume is 9.9% larger. In the measured cell, the relaxed fractional coordinates put every atom within 0.09 Å of its measured place."], "notes_on_the_results": {"notes": ["Relaxed MoI₂: space group Cmce, 36 atoms in the primitive cell, 38.05 Å³ per atom, 5.09 g/cm³", "Neighbours: Mo1, Mo2 and Mo3 have 4 Mo at 2.68 Å and 5 I at 2.83 to 3.00 Å. I1 has 1 Mo at 2.89 Å. I2 has 2 Mo at 3.00 Å (135° apart). I3 and I4 have 3 Mo at 2.83 to 2.84 Å.", "The strongest bonds, judged by their lengths, form layers, and the shortest contact between those is I–I at 4.13 Å.", "DFT ends in this structure both from the starting structure and from a learned potential's guess.", "Formation energy: −0.452 eV per atom, from bcc Mo (space group Im-3m) and solid I₂ (space group Cmce).", "Magnetism: no moments survive from a start with parallel spins.", "Band gap (LAK): 1.97 eV, direct, at a point near k = (0, 0.49, 0.41). The conduction bands are as low at the zone-boundary point k = (0.5, 0.5, 0.5), to within 0.01 eV. Spin–orbit coupling, which is left out, may narrow this gap. In our tests on 207 iodides, pooled over methods from PBE and r²SCAN to hybrids and G₀W₀, it took 0.2 eV off the gap in the median, and up to 0.5. Here k is in the reciprocal axes of the conventional cell."]}, "run_times": {"this_calculation": ["The learned potential PET-MAD, first guess at the structure, which DFT may not use (36 atoms): 13 s on 4 vCPUs (Intel Xeon).", "VASP, LAK single point, 2 runs (36 atoms, 4 k-points, spin-polarised, light settings): 12 to 13 min each on 16 vCPUs (AMD EPYC).", "The learned potential PET-OMat, finite-difference Hessian to precondition DFT's relaxation, 3 runs (36 atoms): 10 to 13 s each on 4 vCPUs, summing to 35 s.", "VASP, LAK relaxation, 3 runs (36 atoms): from 23 min (4 k-points, 5 steps) to 39 min (16 k-points, 3 steps) on 16 vCPUs, summing to 96 min.", "VASP, LAK single point with band energies (36 atoms, 8 k-points, bands at 67 k-points): 1.9 h on 16 vCPUs (AMD EPYC).", "Together these used 62 vCPU-hours."]}}